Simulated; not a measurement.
{"formula": "ZnCl2", "space_group": "P4_2/nmc", "property": "electric field gradients and quadrupole couplings", "method": {"name": "r²SCAN+rVV10", "program": "dft", "known_error": "In our tests on 74 crystals, 83 quadrupole couplings of various elements lay typically 10% from the measured ones, and within 25% four times in five, though small ones can be far off."}, "notes": ["The gradients are for atoms at rest. Vzz is the tensor's principal value of largest size. A coupling is the size of eQVzz/h, for the isotope's tabulated quadrupole moment Q (Stone, IAEA, INDC(NDS)-0833, 2021).", "The remaining notes are on the crystal's structure and ground state.", "The gap of a halide in r²SCAN+rVV10 is typically 25 to 35% too narrow, by our tests."], "structure": {"origin_choice": 2, "cell": {"a": 3.661, "c": 10.553}, "sites": [["Zn", "2a", 0.75, 0.25, 0.75], ["Cl", "4d", 0.25, 0.25, 0.1222]], "relaxed_in": "r²SCAN+rVV10", "starting_structure": "a calculated one from the Materials Project"}, "values": {"sites": {"Zn": {"Vzz_1e21_V_per_m2": 0.52, "asymmetry": 0.0, "isotope": "67Zn", "quadrupole_coupling_size_MHz": 1.53, "highest_NQR_line_MHz": 0.459}, "Cl": {"Vzz_1e21_V_per_m2": -12.4, "asymmetry": 0.76, "Vzz_axis": "at right angles to c", "isotope": "35Cl", "quadrupole_coupling_size_MHz": 24.4, "highest_NQR_line_MHz": 13.4}}}, "ground_state": {"method": "r²SCAN+rVV10", "program": "dft", "energy_above_hull_meV_per_atom": 0, "magnetic_order": "none"}, "notes_on_the_results": {"notes": ["By Löwdin's projections, Cl's p orbital along the axis of Vzz holds 1.98 electrons, and the two across it 1.83 each on average. These counts move charge from anions to cations, so they compare only between sites with like neighbours, and to about 0.03 electron. In our tests an imbalance of under 0.2 electron followed the gradient poorly."]}, "run_times": {"this_property": ["r²SCAN+rVV10 single point with electric field gradients (6 atoms, 256 k-points): 7 s on 4 vCPUs (AMD EPYC).", "r²SCAN+rVV10 single point (6 atoms, 256 k-points): 13 s on 4 vCPUs (AMD EPYC).", "Together these used 80 vCPU-seconds."]}}